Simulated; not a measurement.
{"material": "amorphous Si₆₀La₂₁Ca₁₉ oxynitride with 34% N", "family": "silicate glasses and oxynitrides", "design": {"base": "Si", "second": "Ca", "second_percent": 19, "third": "La", "third_percent": 21, "fourth": null, "fourth_percent": 0, "nitrogen": 34}, "nominal_atomic_percent": {"Ca": 7.73, "La": 8.55, "N": 20.16, "O": 39.14, "Si": 24.42}, "method": "One cell of this glass, which learned potentials quenched from the melt and DFT then relaxed. One cell's values scatter about the glass's. Springs kept the hot anions from pairing. So fast a quench leaves more disorder than a real glass has, and the composition may really crystallise or unmix. VASP then calculated the cells in r²SCAN+rVV10 at one k-point, without spin. A cell counts as relaxed if no force is over 0.15 eV/Å. A learned potential proposes how the ions follow a strain or a field, and directions in which it slides are pinned. That can leave one cell's modulus a fifth too high. The moduli are Voigt's averages, an upper bound. Neighbours are counted within 1.32 times the cation's usual distance to its three nearest anions, and their means are over the cations. The mean bond length averages each kind of bond's median. The formation energy is from the elements' crystals and molecules, whose runs had their own cutoff and k-meshes, with no correction. The electrons' responses are plain r²SCAN's. The spectrum is of independent electrons on a finer mesh, with the empty bands raised by HSE06's shift. Tauc's line is fitted where α is 30,000 to 200,000 per cm, and no gap is given where it ends well below the cells' lowest transitions. The index is at 633 nm, from ε∞ in a finite field, with that spectrum's dispersion.", "check_against_measurements": {"summary": "Against measurements on dense films and bulk glasses of oxides and oxynitrides, this method's mean error, and its root-mean-square error in a change, were: density 1% low and 5% (45 cases); Young's modulus 18% low and 21% (29 cases); index 1% high and 3% (34 cases); dielectric constant κ 3% low and 37% (76 cases); Tauc gap 13% low and 23% (31 cases, and 1 with no value). Over amorphous materials of all sorts, they were 1% high and 2% for 50 bond lengths, and 1% high and 13% for 53 coordination numbers. No formation energy or thermal conductivity was compared.", "properties": {"density": {"bar": "met", "least_change_taken_as_resolved": "12%"}, "Young's modulus": {"bar": "missed, with an error in a change of 21% (23% among films), against a bar of 11% and 64% for predicting no change", "least_change_taken_as_resolved": "26%"}, "refractive index": {"bar": "missed, with an error in a change of 4.1% among films, against a bar of 3.5% and 19% for predicting no change", "least_change_taken_as_resolved": "7%"}, "dielectric constant κ": {"bar": "missed, with an error in a change of 37% (45% among films), against a bar of 15% and 90% for predicting no change", "least_change_taken_as_resolved": "57%"}, "Tauc gap": {"bar": "missed, with an error in a change of 23%, against a bar of 9% and 39% for predicting no change", "least_change_taken_as_resolved": "26%"}, "mean bond length": {"bar": "missed, with an error in a change of 2.7% among films, against a bar of 2% and 22% for predicting no change", "least_change_taken_as_resolved": "4%"}, "mean coordination number": {"bar": "missed, with an error in a change of 13% (15% among films), against a bar of 10% and 69% for predicting no change", "least_change_taken_as_resolved": "17%"}}}, "atoms_in_the_cell": {"Ca": 8, "La": 8, "N": 20, "O": 40, "Si": 25}, "density_g_per_cm3": 3.761, "youngs_modulus_gpa": 99.774, "mean_coordination": 5.0, "mean_bond_length_angstrom": 2.091, "formation_energy_ev_per_atom": -2.58, "static_dielectric_constant": 11.613, "refractive_index": 1.863, "tauc_gap_ev": 5.121, "bulk_modulus_gpa": 79.641, "shear_modulus_gpa": 38.636, "electronic_dielectric_constant": 3.391, "hse06_gap_between_levels_at_gamma_ev": 4.743, "failures": [], "structure_from_the_learned_potential": {"cubic_cell_side_angstrom": 11.039, "positions_angstrom": {"Ca": [[1.425, 10.751, 2.284], [4.393, 9.821, 4.402], [10.102, 3.776, 5.981], [1.521, 6.938, 4.248], [6.817, 1.011, 8.526], [7.099, 5.081, 2.982], [4.1, 7.636, 1.793], [2.526, 8.837, 9.045]], "La": [[10.309, 10.218, 9.499], [7.712, 8.384, 6.279], [6.634, 6.109, 10.31], [2.381, 4.951, 7.112], [9.766, 2.754, 0.892], [2.433, 4.358, 0.629], [4.357, 2.454, 3.354], [6.269, 4.702, 6.58]], "N": [[5.93, 2.968, 9.622], [0.743, 9.42, 7.524], [1.963, 0.923, 6.609], [3.439, 9.424, 6.9], [1.415, 10.141, 4.794], [0.171, 4.127, 2.468], [6.497, 3.096, 4.36], [9.956, 9.766, 3.197], [5.598, 10.975, 11.017], [7.751, 10.387, 1.699], [4.852, 5.29, 8.566], [6.395, 8.302, 0.323], [1.417, 0.708, 9.189], [8.193, 1.97, 6.377], [10.42, 0.45, 5.375], [1.456, 1.901, 3.837], [10.013, 8.005, 0.89], [10.074, 8.493, 5.543], [4.209, 3.056, 7.215], [9.12, 5.854, 9.968]], "O": [[4.004, 6.026, 0.063], [1.021, 6.864, 6.433], [10.445, 6.885, 3.24], [4.648, 0.575, 7.723], [4.191, 1.022, 5.2], [8.611, 10.462, 7.354], [0.848, 2.78, 10.979], [5.955, 9.815, 6.15], [9.955, 7.548, 8.031], [1.062, 4.508, 4.959], [6.254, 6.66, 5.155], [1.68, 8.172, 1.964], [0.136, 0.445, 0.495], [9.072, 4.789, 4.106], [7.447, 6.845, 8.097], [4.654, 2.907, 1.087], [3.905, 10.994, 2.384], [5.043, 5.846, 2.944], [0.568, 6.268, 0.294], [0.862, 3.187, 7.522], [7.722, 0.431, 4.167], [0.968, 8.894, 10.516], [3.675, 7.61, 4.224], [2.744, 4.065, 2.971], [10.326, 1.241, 7.875], [3.088, 3.583, 9.613], [9.007, 5.073, 7.26], [9.484, 1.381, 2.556], [3.775, 9.47, 0.039], [7.153, 1.925, 0.899], [8.224, 0.338, 10.217], [5.798, 9.721, 8.745], [4.662, 7.818, 9.461], [2.409, 6.54, 8.954], [8.002, 7.856, 2.643], [5.677, 8.902, 2.86], [4.151, 5.293, 5.466], [6.834, 4.388, 0.817], [2.742, 0.876, 0.462], [9.254, 5.427, 1.505]], "Si": [[9.316, 0.713, 6.681], [7.441, 1.888, 4.891], [0.726, 7.91, 0.693], [3.9, 6.358, 9.492], [6.052, 3.054, 0.282], [8.751, 0.014, 2.907], [0.924, 1.634, 7.914], [4.916, 10.02, 7.362], [10.084, 5.254, 2.969], [8.98, 6.244, 8.341], [4.073, 10.974, 0.768], [9.603, 8.166, 2.538], [3.804, 1.526, 6.676], [1.316, 3.597, 3.623], [1.074, 0.87, 5.05], [1.956, 10.076, 6.553], [1.336, 1.245, 10.731], [6.901, 8.875, 1.852], [7.184, 0.347, 0.426], [0.004, 8.031, 6.873], [4.516, 3.572, 8.867], [4.757, 6.406, 4.438], [10.66, 9.85, 4.796], [9.914, 6.345, 0.273], [5.36, 9.212, 10.325]]}}, "structure_relaxed_by_dft": {"cubic_cell_side_angstrom": 11.048, "positions_angstrom": {"Ca": [[1.441, 10.745, 2.276], [4.399, 9.833, 4.395], [10.123, 3.807, 5.989], [1.527, 6.93, 4.266], [6.822, 1.006, 8.536], [7.109, 5.078, 2.996], [4.095, 7.636, 1.798], [2.531, 8.864, 9.061]], "La": [[10.312, 10.222, 9.499], [7.732, 8.392, 6.299], [6.628, 6.107, 10.336], [2.385, 4.963, 7.128], [9.77, 2.751, 0.9], [2.442, 4.334, 0.618], [4.358, 2.465, 3.367], [6.275, 4.701, 6.576]], "N": [[5.937, 2.968, 9.64], [0.752, 9.422, 7.529], [1.974, 0.92, 6.618], [3.442, 9.43, 6.899], [1.418, 10.158, 4.792], [0.184, 4.133, 2.468], [6.499, 3.112, 4.358], [9.955, 9.773, 3.196], [5.61, 10.987, 11.014], [7.749, 10.398, 1.701], [4.842, 5.29, 8.578], [6.401, 8.31, 0.321], [1.412, 0.685, 9.195], [8.201, 1.987, 6.377], [10.43, 0.459, 5.378], [1.483, 1.914, 3.844], [10.023, 8.001, 0.891], [10.082, 8.516, 5.555], [4.234, 3.052, 7.22], [9.116, 5.85, 9.983]], "O": [[3.98, 6.037, 0.062], [0.994, 6.854, 6.442], [10.454, 6.894, 3.252], [4.668, 0.566, 7.715], [4.202, 1.022, 5.2], [8.61, 10.489, 7.363], [0.83, 2.775, 10.968], [5.968, 9.816, 6.142], [9.934, 7.581, 8.042], [1.074, 4.519, 4.964], [6.263, 6.665, 5.169], [1.679, 8.172, 1.97], [0.132, 0.434, 0.502], [9.093, 4.791, 4.118], [7.44, 6.847, 8.115], [4.653, 2.865, 1.085], [3.914, 11.02, 2.386], [5.066, 5.871, 2.944], [0.573, 6.26, 0.284], [0.875, 3.188, 7.53], [7.728, 0.426, 4.18], [0.974, 8.895, 10.526], [3.676, 7.62, 4.233], [2.757, 4.087, 2.969], [10.343, 1.245, 7.875], [3.099, 3.557, 9.621], [9.012, 5.089, 7.268], [9.478, 1.396, 2.572], [3.781, 9.492, 0.042], [7.167, 1.929, 0.905], [8.245, 0.348, 10.223], [5.801, 9.725, 8.749], [4.661, 7.83, 9.476], [2.407, 6.565, 8.951], [8.005, 7.858, 2.638], [5.672, 8.911, 2.855], [4.15, 5.294, 5.461], [6.82, 4.395, 0.828], [2.735, 0.883, 0.469], [9.26, 5.423, 1.512]], "Si": [[9.324, 0.728, 6.681], [7.441, 1.892, 4.893], [0.723, 7.907, 0.692], [3.897, 6.371, 9.497], [6.058, 3.049, 0.289], [8.756, 0.015, 2.908], [0.935, 1.631, 7.925], [4.926, 10.015, 7.358], [10.101, 5.26, 2.974], [8.98, 6.256, 8.361], [4.086, 11.006, 0.765], [9.609, 8.172, 2.541], [3.812, 1.525, 6.68], [1.327, 3.607, 3.623], [1.077, 0.881, 5.056], [1.956, 10.08, 6.548], [1.326, 1.234, 10.736], [6.903, 8.882, 1.851], [7.199, 0.349, 0.425], [11.043, 8.042, 6.883], [4.529, 3.568, 8.873], [4.765, 6.418, 4.443], [10.667, 9.866, 4.796], [9.921, 6.341, 0.276], [5.363, 9.219, 10.335]]}}, "run_times": ["melt and quench on the learned potential PET-MAD-S 1.6 (with VASP's single points, to correct its pressure), 6 runs (101 to 103 atoms): 6,497 to 7,190 s each on 4 vCPUs (AMD EPYC).", "r²SCAN+rVV10 relaxation in VASP, 6 runs (101 to 103 atoms): 371 to 2,497 s each on 16 vCPUs (AMD EPYC, Intel Xeon).", "r²SCAN response to a field in VASP, 4 runs (101 to 103 atoms): 2,423 to 3,950 s each on 16 vCPUs (AMD EPYC).", "r²SCAN+rVV10 force constants in VASP, 4 runs (101 to 103 atoms): 602 to 830 s each on 16 vCPUs (AMD EPYC, Intel Xeon).", "r²SCAN+rVV10 elastic constants in VASP, 6 runs (101 to 103 atoms): 918 to 1,447 s each on 16 vCPUs (AMD EPYC, Intel Xeon).", "HSE06 levels in VASP, 4 runs (101 to 103 atoms): 305 to 371 s each on 16 vCPUs (AMD EPYC, Intel Xeon).", "r²SCAN optical spectrum in VASP, 4 runs (101 to 103 atoms): 679 to 1,697 s each on 16 vCPUs (AMD EPYC, Intel Xeon)."]}